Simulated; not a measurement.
{"formula": "LaGeSbO6", "space_group": "P312", "property": "relaxed structure and formation energy", "method": {"name": "r²SCAN", "program": "dft", "known_error": "On oxides and halides in our tests, it missed measured formation enthalpies by 0.07 eV per atom and volumes by 1% on average. Its competing phases and elements may have used any of our builds. Put on one zero, their energies agreed within 0.13 meV per atom in nine of ten, but about one magnetic run in fifty ended in another state."}, "notes": ["A learned potential took the relaxation's first steps, and DFT finished it. No distortion of lower symmetry was looked for, except any that an order of spins or orbitals brings, so the crystal may be unstable against one.", "The values with spin–orbit coupling rest on a further run, with no atom moved. All the others leave it out.", "The hull is built from a list of measured and predicted phases of these elements, in the same method. Most of those were relaxed by a learned potential and then loosely by DFT, which in a few left the potential's cell as it was.", "Our list of phases has no other structure of this formula, so none was compared.", "The gap in r²SCAN is typically 20 to 30% too narrow, by our tests."], "values": {"formation_energy_eV_per_atom": -2.363, "energy_above_hull_meV_per_atom": 0, "cohesive_energy_eV_per_atom": 5.41, "band_gap_eV": 4.45, "gap_is_direct": false, "least_direct_gap_eV": 4.68, "density_g_per_cm3": 5.97, "volume_Å3_per_atom": 13.27, "magnetic_order": "none", "formation_energy_with_spin_orbit_eV_per_atom": -2.359, "band_gap_with_spin_orbit_eV": 4.45, "least_direct_gap_with_spin_orbit_eV": 4.66, "dimensions_of_bonding": 3, "is_polar": false, "nearest_neighbours_Å": {"Ge–O": 1.91, "Sb–O": 1.98, "La–O": 2.46}, "neighbours": {"La": "6 O at 2.46 Å [LaO₆ octahedron, angles 85 to 97°]", "Ge": "6 O at 1.91 Å [GeO₆ octahedron, angles 83 to 96°]", "Sb": "6 O at 1.98 Å [SbO₆ octahedron, angles 79 to 96°]", "O": "1 Ge at 1.91 Å, 1 Sb at 1.98 Å (Ge–O–Sb 99°) and 1 La at 2.46 Å"}, "shortest_distances_of_other_pairs_Å": {"Ge–Sb": 2.96, "La–Ge": 3.95, "La–Sb": 3.95}, "lowest_mixture_of_other_formulas": [{"formula": "LaSbO4", "space_group": "P2_1/c", "share_of_atoms": 0.667, "formation_energy_eV_per_atom": -2.58, "structure_is_from": "the Materials Project"}, {"formula": "GeO2", "space_group": "P4_2/mnm", "share_of_atoms": 0.333, "formation_energy_eV_per_atom": -1.818, "structure_is_from": "the Materials Project"}], "energy_above_that_mixture_meV_per_atom": -37}, "structure": {"cell": {"a": 5.127, "c": 5.246}, "sites": [["La", "1a", 0, 0, 0], ["Ge", "1d", "1/3", "2/3", 0.5], ["Sb", "1f", "2/3", "1/3", 0.5], ["O", "6l", 0.0116, 0.3803, 0.2933]], "relaxed_in": "r²SCAN", "before_relaxation": {"source": "a calculated one, made by putting other elements into a structure from the Materials Project or the Crystallography Open Database and relaxing it with the learned potential PET-OMat", "space_group": "P312", "cell": {"a": 5.19, "c": 5.262}, "sites": [["La", "1a", 0, 0, 0], ["Ge", "1d", "1/3", "2/3", 0.5], ["Sb", "1f", "2/3", "1/3", 0.5], ["O", "6l", 0.0113, 0.3786, 0.2909]]}}, "notes_on_the_results": {"notes": ["Through its 6 O, La shares corners with 6 Ge and 6 Sb. Through its 6 O, Ge shares edges with 3 Sb, and corners with 6 La. Through its 6 O, Sb shares edges with 3 Ge, and corners with 6 La.", "The formation energy is relative to double hcp La, diamond Ge, rhombohedral Sb and O₂ molecules.", "The relaxed crystal is itself among the listed phases, one from our own calculations.", "No moments survive from a start with parallel spins.", "The band gap is indirect, from a point near k = (0.25, 0, 0) to Γ. The least direct gap lies at Γ. Here k is in the reciprocal axes of the conventional cell."]}, "run_times": {"relaxation_and_ground_state": ["The learned potential PET-MAD, first guess at the structure, which DFT may not use (9 atoms): 15 s on 4 vCPUs (AMD EPYC).", "r²SCAN single point, 3 runs (9 atoms): from 9 s (96 k-points, spin-polarised) to 13 s (448 k-points) on 4 vCPUs (Intel Xeon), summing to 32 s.", "r²SCAN relaxation (9 atoms, 96 k-points, 5 steps): 34 s on 4 vCPUs (AMD EPYC 7R43).", "r²SCAN single point with band energies, 2 runs (9 atoms, 81 k-points): 5 s (bands at 15 k-points) and 7 s (bands at 65 k-points) on 4 vCPUs.", "r²SCAN+SOC single point with band energies (9 atoms, 4×4×4 k-mesh, bands at 11 k-points): 13 s on 4 vCPUs (AMD EPYC 9R14).", "Together these used 7.1 vCPU-minutes."]}}